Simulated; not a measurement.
{"formula": "Cu3TaSe3S", "space_group": "R3m", "property": "pair of antisites", "of": {"defect": "Cu and Ta on each other's sites", "charge": 0}, "method": {"name": "r²SCAN supercell, relaxed in a fixed cell", "program": "dft", "known_error": "It wasn't checked against measurement; in our tests larger cells changed it by up to 0.52 eV, and may change it by more where the two atoms aren't neighbours or leave their sites."}, "notes": ["Two nearby atoms of unlike elements, from among Cu and Ta, were exchanged in a supercell of 64 atoms that repeats every 11.2 Å, and all atoms were relaxed in the fixed cell.", "Only the neutral defect was calculated, though in a crystal with a gap a charged one may cost less.", "The values leave out spin–orbit coupling.", "The remaining notes are on the crystal's structure and ground state.", "r²SCAN puts Cu's and Ag's filled d levels too high, so such a compound's gap is typically 0.6 to 1.1 eV too narrow, and can close."], "structure": {"cell": {"a": 7.89, "c": 9.894}, "sites": [["Cu", "9b", 0.1637, 0.8363, 0], ["Ta", "3a", 0, 0, 0.1703], ["Se", "9b", 0.1689, 0.8311, 0.25], ["S", "3a", 0, 0, 0.9368]], "relaxed_in": "r²SCAN", "starting_structure": "a calculated one from the Materials Project"}, "values": {"energy_to_exchange_two_nearby_atoms_eV": 3.34}, "ground_state": {"method": "r²SCAN", "program": "dft", "energy_above_hull_meV_per_atom": 0, "magnetic_order": "none"}, "notes_on_the_results": {"notes": ["The cheapest pair is Cu–Ta (2.80 Å), whose exchange takes 3.34 eV.", "The mean distance to the atoms that were nearest to each site goes from 2.43 to 2.44 Å with Ta on Cu's site (3 Se and 1 S, which end at 2.29 to 2.53 Å) and from 2.41 to 2.44 Å with Cu on Ta's site (3 Se and 1 S).", "It has a moment of 1.96 μB. The crystal's gap in r²SCAN is 1.82 eV, and the swap leaves 2.0 empty states in it, about 0.6 eV above the valence band (from 0.2 to 0.6 eV in this cell), and 2.0 empty states in it, about 1.4 eV above the valence band. Its filled levels lie up to about 0.3 eV above the valence band.", "A learned potential (PET-OMat) gave DFT its first guesses, and found no other low minimum by pushing the atoms around this pair, leaving aside any in which it goes back. Also relaxed: Cu–Ta (2.82 Å), 0.04 eV higher."]}, "run_times": {"this_property": ["The learned potential PET-OMat, relaxations of a supercell with an antisite pair (64 atoms, 2 defect positions): 38 s on 16 vCPUs (AMD EPYC).", "r²SCAN relaxation in a fixed cell, 5 runs (64 atoms, 4 k-points): from 25 s (4 steps) to 63 s (spin-polarised, 6 steps) on 16 vCPUs (AMD EPYC), summing to 3.5 min.", "r²SCAN single point, 8 runs (64 atoms, spin-polarised): from 30 s (4 k-points) to 3.0 min (3×3×3 k-mesh) on 16 vCPUs, summing to 9.7 min.", "r²SCAN single point (8 atoms, 6×6×6 k-mesh): 17 s on 4 vCPUs (AMD EPYC).", "Together these used 3.7 vCPU-hours.", "Its runs, timed or not, include those on the perfect crystal."]}}